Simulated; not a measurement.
{"formula": "LuNiGe2", "space_group": "Immm", "property": "plasma frequency and Fermi velocity", "method": {"name": "r²SCAN", "program": "The DFT code and BoltzTraP2 26.3.1", "known_error": "In our tests on 28 metals, its plasma frequencies missed the measured ones by 13% in the median and were mostly too high, most of all in the magnets Fe and FeSn, at 1.7 and 2.6 times the measured."}, "notes": ["BoltzTraP2 interpolated the bands from 1105 irreducible k-points. The sums over the Fermi surface are at 300 K, without spin–orbit coupling. The plasma frequency is Drude's, unscreened. All electrons are taken to have one mean free path λ, which isn't calculated. Correlations that make electrons heavier are left out."], "caution": "The crystal's structure or ground state is in some doubt; see the notes after the results.", "values": {"plasma_frequency_eV": 4.03, "rms_fermi_velocity_1e5_m_per_s": 5.54, "resistivity_times_mean_free_path_1e-16_ohm_m2": 17.9, "lowest_plasma_frequency_eV": 2.89, "highest_plasma_frequency_eV": 4.64, "resistivity_times_mean_free_path_along_best_axis_1e-16_ohm_m2": 13.6, "resistivity_times_mean_free_path_along_worst_axis_1e-16_ohm_m2": 29.7}, "structure": {"cell": {"a": 4.08, "b": 8.38, "c": 15.749}, "sites": [["Lu", "4g", 0, 0.2406, 0], ["Lu", "4i", 0, 0, 0.2033], ["Ni", "8l", 0, 0.25, 0.3526], ["Ge", "4i", 0, 0, 0.4212], ["Ge", "4j", 0.5, 0, 0.077], ["Ge", "8l", 0, 0.3415, 0.1978]], "relaxed_in": "r²SCAN", "starting_structure": "a measured one from the Crystallography Open Database"}, "ground_state": {"method": "r²SCAN", "program": "dft", "energy_above_hull_meV_per_atom": 0, "magnetic_order": "none"}, "notes_on_the_results": {"notes": ["The plasma frequency is 4.64 eV along a, 4.34 along c and 2.89 along b, with a root mean square of 4.03. On their own k-mesh, these sums have 0.34 states per eV and atom at the Fermi level.", "The resistivity times λ is 13.6 × 10⁻¹⁶ Ω m² along a, 16.5 along c and 29.7 along b, with a harmonic mean of 17.9.", "The remaining notes are on the crystal's structure and ground state.", "Learned potentials relaxed some other structures of this formula and put them higher, and DFT didn't calculate them, so one may still be lower."]}, "run_times": {"this_property": ["r²SCAN single point with band energies, 8 runs (16 atoms, 192 k-points): from 15 s (bands at 60 k-points) to 64 s (bands at 552 k-points) on 16 vCPUs (AMD EPYC), summing to 5.5 min.", "BoltzTraP2, band interpolation and Boltzmann transport, 4 runs (16 atoms, 6 bands): from 5 s (359 irreducible k-points) to 8 s (1,105 irreducible k-points) on 4 vCPUs (AMD EPYC), summing to 25 s.", "Together these used 89 vCPU-minutes."]}}